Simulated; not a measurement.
{"formula": "KGdMo2O8", "space_group": "P-1", "property": "Mössbauer parameters", "of": {"nucleus": "155Gd"}, "method": {"name": "r²SCAN", "program": "dft", "known_error": "In our tests its isomer shifts missed 17 measured ones by 0.02 mm/s on average, of a range of 0.7."}, "notes": ["The parameters are for atoms at rest. Velocities are for the γ ray of 86.5 keV. The coupling is eQVzz, for the ground level's tabulated quadrupole moment Q of +1270 mb (Stone, IAEA, INDC(NDS)-0833, 2021).", "The isomer shift is against a source in SmPd₃, from the density at the nucleus by a straight line that is fitted to the measured shifts of 17 sites. Thirteen of those sites are in closely related silicides, and none is in an oxide. In our tests on three metals, Vzz was 0.4 to 1.6 times the measured one.", "Spin–orbit coupling is left out, which can move the gradients at and beside Gd. In our tests it moved some heavy elements' by next to nothing, and Bi's in Bi₂Se₃ by over half.", "The gradients are those of the magnetic state, whose order, uneven filling of the orbitals or slight distortion can give a site a gradient or an asymmetry that the structure's symmetry forbids.", "The remaining notes are on the crystal's structure and ground state.", "In a wide-gap oxide of Ti, V, Nb, Ta, Mo or W, the gap in r²SCAN is typically 0 to 15% below the measured edge of absorption, by our tests.", "r²SCAN can choose the wrong magnetic order, or give one to a crystal that really has none."], "caution": "The crystal's structure or ground state is in some doubt; see the notes after the results.", "values": {"sites": {"Gd": {"isomer_shift_mm_per_s": 0.58, "quadrupole_coupling_mm_per_s": -2.44, "Vzz_1e21_V_per_m2": -5.53, "asymmetry": 0.62, "Vzz_axis": "towards a neighbouring O"}}}, "structure": {"cell": {"a": 5.286, "b": 6.914, "c": 10.677, "alpha": 93.98, "beta": 103, "gamma": 112.46}, "sites": [["K", "2i", 0.19, 0.3055, 0.0567], ["Gd", "2i", 0.3075, 0.1866, 0.4382], ["Mo", "2i", 0.0424, 0.4279, 0.6714], ["Mo", "2i", 0.4249, 0.0618, 0.7832], ["O", "2i", 0.0544, 0.3573, 0.306], ["O", "2i", 0.175, 0.0595, 0.6295], ["O", "2i", 0.2387, 0.4102, 0.8185], ["O", "2i", 0.2544, 1.0018, 0.9042], ["O", "2i", 0.2727, 0.8124, 0.4147], ["O", "2i", 0.2827, 0.4831, 0.5679], ["O", "2i", 0.2882, 0.6945, 0.1579], ["O", "2i", 0.4301, 0.1267, 0.2493]], "relaxed_in": "r²SCAN", "starting_structure": "a calculated one from the Materials Project"}, "ground_state": {"method": "r²SCAN", "program": "dft", "energy_above_hull_meV_per_atom": 0, "magnetic_order": "antiferromagnetic", "kind_of_order_is_decided_in_this_method": false}, "notes_on_the_results": {"notes": ["No hyperfine field is given, since in our tests at Eu and Gd its contact part was 3 to 8 times the whole measured field.", "The remaining notes are on the crystal's structure and ground state.", "The magnetic order is undecided, since the lowest states are too close to rank with confidence."]}, "run_times": {"this_property": ["r²SCAN single point with electric field gradients (24 atoms, 126 k-points, spin-polarised): 2.4 min on 16 vCPUs (AMD EPYC)."]}}